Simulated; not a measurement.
{"film": "amorphous In–Zn oxide (In:Zn = 2:1)", "defect": "one added H", "method": "Plane-wave PAW DFT in VASP 6.6.1, with the potentials In_d, Ga_d_GW, Zn, O and H, at 450 eV, in a periodic amorphous cell of about 72 metal atoms, made self-consistent at the one k-point (¼, ¼, ¼). Each run begins with a rough one in PBEsol, which in a charged cell gives a BRMIX warning, as it starts from neutral atoms. Every run is a single point at a structure that r²SCAN relaxed in our DFT code, in a cell that a learned potential had quenched. A defect's structure is a minimum from a search about one site. It needn't be the lowest there, nor its charge the stable one. The cell has one defect for about 100 O, and a uniform background cancels any charge. Its O are matched to the perfect film's by the least movement, which also names any vacant site, and a distance from the defect is from the nearest of that site and its H. r²SCAN and LAK are meta-GGAs, and HSE06 is a screened hybrid. A shift is a core electron's binding energy, as XPS sees it, less its element's mean in the perfect cell. An initial-state shift has no hole, and is that of the depth of r²SCAN's 1s level, for the metals too. A shift with the hole comes from the cost in total energy of taking an electron from one atom's O 1s, In 3d, Ga 2p or Zn 2p shell and out of the cell, while the valence electrons relax, without spin, and the atoms and the other core electrons are held. That cost less the 1s level's depth is set against its mean over eight O, or two atoms of that metal, drawn at random from the perfect cell, and the difference is added to the initial-state shift. A defect's cell is aligned with the perfect one on the levels of the half of the atoms that lie furthest from the defect. The atoms described are any hydroxyl's O, the nearest metal to any H on metal and, where electrons are trapped, the nearby metal or pair of metals whose spheres gain most s electrons in r²SCAN. Beside an H, those must also match the metals that hold the electrons in our DFT code. If that leaves no O or no metal, the most changed one is added, which is that within 4 Å whose 1s level the defect moves most, up or down. In, Ga and Zn count as bonded to O within 2.65, 2.35 and 2.5 Å, and to H within 2.45, 2.2 and 2.25, and H to O within 1.3.", "film's_making": "The film is modelled by 8 cubic, periodic and stoichiometric cells of 168 atoms, with no surface and no hydrogen of their own. A learned potential cooled each from a melt, at 30 K/ps from 1,900 to 700 K, at no pressure. Most compositions were cooled more slowly, but those like this one then tend to crystallise. r²SCAN relaxed the cells to zero pressure, though a cube keeps a shear stress of about 1 GPa, and aged them: it put a vacancy (neutral, and +2) or a proton at each O, or a hydride beside each metal atom, relaxed, undid that and relaxed again, and kept any form that was over 0.04 eV lower with no O–O or metal–metal bond. A wider search can still find lower ones. A sputtered or ALD film isn't made so, and its structure may differ.", "known_errors": "An initial-state shift can have the wrong sign beside a defect: in our first 450 or so defects, r²SCAN's hole added 0.4 to 1.0 eV at a hydroxyl, and took 0.3 to 1.0 eV from a metal with trapped electrons, 0.2 ± 0.1 from a hydride's metal and 0.1 ± 0.2 from an O beside a vacancy. Beside a charged defect that was alone, with no free carriers, the shifts would be roughly 0.2 eV higher for each positive charge and lower for each negative one, which can be 100% of them, and that isn't added. The few drawn atoms leave the zero of the shifts with a hole unsure by about 0.04 eV, or 8% of a shift of 0.5 eV. In five defects' cells, a cutoff of 600 eV or four k-points moved r²SCAN's shifts by at most 0.01 eV, or 2% of their mean size. Between gases, such shifts were within about 5% of those of PySCF with all electrons, though each metal had only two or three gases. No larger cell was tried, and no second code has repeated a film.", "lab_check": "Against hydroxyls' measured O 1s shifts in eight crystalline hydroxides and oxyhydroxides, r²SCAN's were 14% (0.16 eV) off on average, mostly too small, which passes our bar of 25%. LAK's and HSE06's were 12% off. In amorphous InGaZnO₄, ZnGa₂O₄ and ZnAl₂O₄, seven separations of O 1s from a metal's line, less the same in that metal's own oxide, were 92% (0.23 eV) off in r²SCAN, which misses that bar, though the sources themselves scatter by 0.1 to 0.3 eV. The shifts of metal–metal bonds in GaSe and InSe had the right sign and were 33% too small, but are too few for a test. No shift at a vacancy or a hydride was checked.", "series": "XPS shifts: added H atoms in amorphous In–Zn oxide (In:Zn = 2:1)", "cell": {"name": "cell 4, site 95", "atoms_with_no_defect": "In48 Zn24 O96", "side_Å": 13.02, "film's_density_g/cm³": 6.48}, "charge": "−1", "hydrogen_is": "a hydroxyl", "atoms_within_4_Å_of_the_defect_or_described_below,_by_their_numbers_in_this_cell,_xyz_in_Å": "H 168: 0.00 0.00 0.00; O 95: -0.29 0.37 0.86; O 155: 0.81 -1.91 -0.24; In 26: 0.17 -1.57 1.77; In 45: -1.86 1.93 0.16; In 14: 1.32 1.83 1.52; O 89: 2.37 0.03 1.87; O 137: -0.96 -0.66 -2.80; O 109: 0.06 3.04 0.32; O 100: -2.94 -0.97 0.45; In 15: 0.06 -2.63 -2.07; In 10: -1.30 1.54 -2.70; O 130: 1.78 1.53 -2.63; O 162: 2.88 2.26 0.06; In 42: 2.74 -2.50 0.53; O 117: -2.50 1.73 2.29; O 159: -1.28 -3.17 1.76; In 12: 1.52 3.25 -1.40; O 87: 3.62 -0.95 -0.91; Zn 68: -3.16 -0.09 2.24; O 167: -2.07 -2.89 -1.66; O 142: 0.05 -1.27 3.77; Zn 62: -2.86 -1.32 -2.44", "about_this_form": ["In r²SCAN this form's highest filled level lies over the conduction edge or within 0.3 eV of it, so in a larger cell the band may take its electrons.", "Its H is bonded as at charge +1, and metals nearby trap the two further electrons. Except in Ga-rich films with no In, such forms nearly always lie over their site's form at +1 in HSE06, even with the Fermi level at the conduction edge."], "atoms": [{"line": "O 1s of atom 95", "is": "a hydroxyl's O", "neighbours_(and_how_many_O_each_metal_has)": "In at 2.19 Å (5 O), In at 2.28 Å (6 O), In at 2.32 Å (5 O); H at 0.978 Å", "from_the_defect_Å": 0.98, "in_the_perfect_film": "In at 2.08 Å (5 O), In at 2.09 Å (5 O), In at 2.16 Å (6 O)", "moved_from_there_Å": 0.44, "initial-state_shift_in_r²SCAN_eV": 1.05, "of_which_the_change_from_the_perfect_film_eV": 1.61, "shift_with_the_hole_eV": {"r²SCAN": 1.7, "LAK": 1.81, "HSE06": 1.7}}, {"line": "In 3d of atom 10", "is": "a metal with a share of the trapped electrons", "neighbours": "O at 2.20, 2.22, 2.23 and 2.40 Å; nearest metal In at 2.94 Å", "from_the_defect_Å": 3.37, "in_the_perfect_film": "O at 2.06, 2.13, 2.13, 2.16 and 2.28 Å; nearest metal Zn at 2.99 Å", "moved_from_there_Å": 0.21, "s_electrons_gained_in_r²SCAN": 0.13, "initial-state_shift_in_r²SCAN_eV": 0.38, "of_which_the_change_from_the_perfect_film_eV": 0.29, "shift_with_the_hole_eV": {"r²SCAN": -0.35, "LAK": -0.37, "HSE06": -0.39}}], "other_atoms_within_4_Å": {"columns": "the atom (and its neighbours), its distance from the defect in Å, its initial-state shift in r²SCAN, and the change in that from the perfect film, in eV", "rows": ["O 155 (In3) 2.09 -0.36 0.28", "In 26 (5 O) 2.38 -0.12 0.40", "In 45 (5 O) 2.69 0.16 0.44", "In 14 (6 O) 2.73 0.02 0.24", "O 89 (In3) 3.02 0.18 0.07", "O 137 (In3Zn) 3.03 0.20 0.07", "O 109 (In4) 3.06 -0.07 -0.02", "O 100 (In2Zn, was In2Zn2) 3.13 -0.40 -0.59", "In 15 (6 O) 3.34 0.11 0.12", "O 130 (In3) 3.53 -0.26 -0.02", "O 162 (In4) 3.67 -0.13 0.07", "In 42 (5 O) 3.75 0.09 0.18", "O 117 (In3Zn) 3.81 0.32 -0.12", "O 159 (In4) 3.84 0.32 0.02", "In 12 (6 O) 3.85 -0.08 0.09", "O 87 (In4) 3.85 0.29 0.05", "Zn 68 (4 O) 3.88 0.10 -0.20", "O 167 (In3Zn) 3.92 0.23 0.20", "O 142 (In2Zn) 3.98 -0.28 0.32", "Zn 62 (4 O, was 5 O) 3.98 0.69 0.53"]}, "initial-state_shifts_in_r²SCAN_of_the_cell's_95_O_other_than_a_hydroxyl's": {"mean_change_from_the_perfect_film_of_the_12_within_4_Å_eV": 0.03, "greatest_eV": {"here": 0.63, "at_the_same_sites_in_the_perfect_film": 0.6}, "number_over_+0.8_eV": {"here": 0, "at_the_same_sites_in_the_perfect_film": 0}}, "rough_addition_to_the_shifts_beside_the_defect_if_it_were_alone,_with_no_background_or_free_carriers,_as_a_point_charge_in_the_film's_calculated_static_permittivity_eV": -0.18, "mean_seconds_for_one_hole_on_16_vCPUs,_with_the_last_two_starting_from_r²SCAN's_orbitals": {"the start in PBEsol": 250, "r²SCAN": 468, "LAK": 553, "HSE06": 2390}, "run_times": ["r²SCAN ground state, with core levels and field gradients, in VASP, 2 runs (168 to 169 atoms): 707 to 764 s each on 16 vCPUs (AMD EPYC).", "single points with a core hole in r²SCAN, then LAK, then HSE06, in VASP, 2 runs (169 atoms): 3,329 to 3,998 s each on 16 vCPUs (Intel Xeon).", "LAK ground state, with core levels and field gradients, in VASP (169 atoms): 656 s on 16 vCPUs (AMD EPYC).", "HSE06 ground state, with core levels and field gradients, in VASP (169 atoms): 1,874 s on 16 vCPUs (Intel Xeon)."]}